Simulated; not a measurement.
{"property": "adsorption energy", "adsorbate": "AlMe3", "adsorbate_name": "trimethylaluminium", "adsorbate_formula": "C3H9Al", "surface": "bare α-Al₂O₃(1-102)", "series": ["Adsorption of the methylaluminium chlorides on bare α-Al₂O₃(1-102), changing the number of Cl", "Adsorption of compounds of Al on bare α-Al₂O₃(1-102), changing the ligands", "Adsorption of the compounds MMe3 on bare α-Al₂O₃(1-102), changing the central atom M", "Adsorption of AlMe3 on bare Al₂O₃, changing its form and face", "Adsorption of AlMe3 on α-Al₂O₃(1-102), changing how the surface is ended"], "definition": "The energy of the slab with one adsorbate, less those of the relaxed clean slab and the free adsorbate, so that a negative one means binding. It has no zero-point, thermal or spin–orbit term.", "method": "Plane-wave PAW DFT, with a dipole correction and Gaussian smearing of 0.01 eV, extrapolated to none. r²SCAN+rVV10 relaxed the slabs at a cutoff of 570 eV with the Γ point. rev-vdW-DF2, RPBE-D3, HSE06-D3 and ωB97M-V are self-consistent single points on those structures, at 510 eV (570 for ωB97M-V). D3 is the dftd3 library's, with zero damping for RPBE and Becke–Johnson damping for HSE06. The free adsorbate is in a box, at Γ, relaxed from a conformer that the learned potential OrbMol chose. The DFT code's cutoffs are the middle of a smooth edge, and its single points have its search for lower electronic states. The slab's runs have no spin, and that with the adsorbate was tested for a magnetic state.", "slab": "The slab was cut from the bulk crystal, with 3 layers of five planes, of which the lowest is held. Its back is bare and relaxed. Its cell has 90 O and 60 Al, and one adsorbate on one side, which is 0.82 per nm².", "search": "The learned potential PET-MAD with D3 and another learned potential proposed poses from 240 starts and 48 further moves. DFT took a few steps in 9 trials, and went on to relax 4. The search was for the whole molecule, and didn't look for its reactions, whose products may lie much lower. Starts were put in contact, so a barrier may lie between the gas and a structure here.", "known_errors": "Against 25 measured energies of small molecules on bare MgO, TiO₂ and ZnO, r²SCAN+rVV10 passed our check. It missed them by 0.12 eV on average (20% of their mean), always binding too strongly, and changes between like cases by 0.08 eV (23%). The other methods' errors in the energies were 9% in rev-vdW-DF2, 17% in RPBE-D3, 24% in HSE06-D3 and 19% in ωB97M-V. None of those adsorbates had Al, so this case counts as unchecked. In 76 adsorptions of molecules on silicon and, less often, its oxide and nitride, mostly weak ones, the mean differences from our values corrected to CCSD(T) were 8% (0.05 eV) for r²SCAN+rVV10, 10% for rev-vdW-DF2, 12% for ωB97M-V, 15% for RPBE-D3 and 17% for HSE06-D3. In 70 random cases, two searches that were at least as thorough as this one differed by over 0.05 eV in five (by up to 1.2 eV, or about 50%), and in a sixth only one of them found a minimum with the molecule whole. So a lower structure is missed in a few per cent or more. In 25 cases, 1.3 to 2 times the area moved the energy by 0.02 eV on average (1%), and 0.19 at most. In 27 cases on nine crystalline faces, a slab half as thick again moved it by 0.01 eV on average (1%) and 0.08 at most, but on rutile TiO₂(110) the thickness moved it by up to 0.3 eV (12%).", "notes": ["The energies count from a single molecule, but its vapour can be largely dimers or larger clusters, from which it would bind less strongly."], "adsorption_energy_eV": {"r²SCAN+rVV10": -2.65, "rev-vdW-DF2": -2.27, "RPBE-D3": -2.2, "HSE06-D3": -2.78, "ωB97M-V": -2.65}, "agreement": "The 5 functionals agree on the sign. They span 0.58 eV, or 22% of r²SCAN+rVV10's value.", "the_same_from_half_of_Al2Me6_eV": {"r²SCAN+rVV10": -2.09, "rev-vdW-DF2": -1.83, "RPBE-D3": -1.79, "HSE06-D3": -2.26, "ωB97M-V": -2.16}, "log10_of_the_desorption_rate_per_s": {"about": "Only an estimate, which takes the binding energy for the barrier. Its prefactor of 1e16 per second is assumed, and could be off by two or three powers of ten. Each 0.1 eV of error in the energy is about another, and r²SCAN+rVV10 mostly binds too strongly, so the true rate is probably higher, and may lie outside the range. A reaction may come first.", "150 °C": {"r²SCAN+rVV10": -16, "range_over_the_functionals": [-17, -10]}, "300 °C": {"r²SCAN+rVV10": -7, "range_over_the_functionals": [-8, -3]}}, "in_r²SCAN+rVV10": {"geometry": {"about": "A bond here is a distance within 0.4 Å of the sum of two covalent radii, or 0.3 Å with H.", "binding": "Its Al is bonded to 1 O of the surface; 1 of its C is bonded to 1 Al of the surface.", "bonds_to_the_surface": {"adsorbate Al (which had bonds to 3 C) to surface O (which had bonds to 3 Al)": {"ang": [1.8], "bond_index_ICOBI": [0.49]}, "adsorbate C (which had bonds to 1 Al and 3 H) to surface Al (which had bonds to 5 O)": {"ang": [2.18], "bond_index_ICOBI": [0.36]}}, "height_of_its_lowest_Al_over_the_outermost_O_ang": 1.7, "its_most_changed_bonds_free_and_adsorbed_ang": {"Al–C": [[1.953, 2.081], [1.953, 2.007], [1.953, 1.955]]}, "angles_free_and_adsorbed_deg": {"at its bonded Al": [[120.0, 120.0, 120.0], [99.9, 111.8, 115.3]]}, "largest_move_in_the_slab_but_for_H_ang": {"Al": 0.19}, "shortest_distance_to_its_periodic_images_ang": 6.22}, "parts_of_the_energy_eV": {"straining_the_slab": 0.73, "straining_the_adsorbate": 1.25, "between_its_periodic_images_without_the_slab": 0.0, "joining_the_two_in_those_shapes": -4.63}, "rVV10's_term_within_the_whole_eV": -0.45, "bader_charges_e": {"net_on_the_adsorbate's_atoms": 0.03, "at_its_closest_bonds_before_and_after": {"adsorbate Al (which had bonds to 3 C)": [2.35, 2.45], "surface O (which had bonds to 3 Al)": [-1.7, -1.76], "adsorbate C (which had bonds to 1 Al and 3 H)": [-0.75, -0.91], "surface Al (which had bonds to 5 O)": [2.58, 2.58]}}, "dipole_of_the_free_adsorbate_debye": 0.0, "shift_of_the_vacuum_level_on_adsorption_eV": -0.16, "other_relaxed_structures": [{"binding": "Its Al is bonded to 2 O of the surface; 2 of its C are each bonded to 1 Al of the surface.", "closest_bonds": ["adsorbate Al (which had bonds to 3 C) to surface O (which had bonds to 3 Al), 1.89 Å", "adsorbate C (which had bonds to 1 Al and 3 H) to surface Al (which had bonds to 5 O), 2.10 Å"], "energy_from_the_same_zero_eV": -2.6}], "structure": {"about": "In Å, from the slab's nearest atom, with z along the outward normal.", "cell_ang": [[10.798, 0.0, 0.0], [0.674, 11.272, 0.0], [0.0, 0.0, 30.0]], "adsorbate": ["Al 0.67 -0.38 1.63", "C -0.78 -0.18 2.93", "H -0.45 -0.22 3.97", "H -1.53 -0.96 2.80", "H -1.29 0.78 2.80", "C 2.18 1.05 1.74", "H 1.85 1.07 2.79", "H 2.30 2.12 1.56", "H 3.16 0.58 1.71", "C 1.74 -2.04 1.97", "H 1.89 -1.68 3.00", "H 1.17 -2.97 2.07", "H 2.78 -2.34 1.75"], "nearest_atoms_of_the_slab": ["O 0.00 0.00 0.00", "Al 2.47 -2.30 -0.31", "Al 1.51 1.25 -0.33", "O 4.24 -2.23 -0.07", "O 4.72 0.42 -0.09", "O 0.49 2.70 -0.09", "O 2.28 -4.11 -0.08", "O 3.07 2.00 -1.02", "O 2.48 4.52 -0.08", "O -1.92 -1.83 -0.07", "O 2.26 -0.51 -0.97", "O 0.59 -2.51 -0.98", "Al -1.74 -0.07 -0.51", "Al 4.95 2.20 -0.50", "Al -1.03 -3.32 -0.49", "Al 0.53 -0.81 -1.78", "Al 0.75 4.46 -0.50", "Al 3.75 0.31 -1.76", "Al 5.58 -1.07 -0.49", "Al 2.92 3.70 -1.78"]}}, "orbital_levels_from_the_vacuum_eV": {"about": "A thin slab's edges differ from a thick crystal's, and may be those of either face. An empty level within 1.2 eV of the vacuum is left out.", "r²SCAN+rVV10": {"clean_slab_over_the_whole_zone": {"highest_filled": -6.55, "lowest_empty": -1.76}, "free_adsorbate": {"highest_filled": -6.51}, "with_the_adsorbate_on_the_mesh": {"highest_filled": -6.4, "lowest_empty": -1.58, "shares_of_those_on_the_adsorbate": [0.02, 0.07]}}, "HSE06": {"clean_slab_over_the_whole_zone": {"highest_filled": -7.35, "lowest_empty": -1.57}, "free_adsorbate": {"highest_filled": -7.15}, "with_the_adsorbate_on_the_mesh": {"highest_filled": -7.19, "lowest_empty": -1.4, "shares_of_those_on_the_adsorbate": [0.13, 0.08]}}}, "runs_below": "They are those on the slab with its adsorbate, and any that ran out of memory. The references' had like inputs, and are left out with their warnings. The first steps were stopped after six on purpose, which the DFT code can call a failure.", "run_times": ["relaxations with a learned potential, and not DFT (163 atoms): 68 s on one shared H100.", "search for poses with the learned potential PET-MAD-S 1.6.0 and D3 (163 atoms): 2,482 s on 16 vCPUs (AMD EPYC).", "r²SCAN+rVV10 first steps from several poses in the DFT code, 3 runs (163 atoms): 115 to 384 s each on 8 vCPUs (AMD EPYC).", "r²SCAN+rVV10 relaxation, 3 runs (163 atoms): 53 to 306 s each on 8 vCPUs (AMD EPYC).", "r²SCAN+rVV10 single point, 2 runs (163 atoms): 135 to 271 s each on 8 vCPUs (AMD EPYC).", "rev-vdW-DF2 and RPBE single points (163 atoms): 51 s on 8 vCPUs (AMD EPYC).", "HSE06 single point (163 atoms): 12 s on one H200.", "ωB97M-V single point (163 atoms): 23 s on one H200.", "run in the DFT code that needed more memory: 50 s on 8 vCPUs (AMD EPYC)."]}